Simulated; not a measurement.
{"formula": "Fe2MnSi", "space_group": "Fm-3m", "property": "relaxed structure and ground state", "method": {"name": "PBEsol", "program": "VASP 6.6.1", "in_general": "The crystal is relaxed with density functional theory in VASP, a plane-wave PAW code, using PBEsol, a GGA functional, with spin. DFT starts from a learned potential's guess (PET-MAD or PET-OMat) where that lies near the starting structure, and from the starting structure too where the guess goes far. A few collinear magnetic orders are tried wherever a moment survives, and the relaxation keeps the starting symmetry unless such an order lowers it. All this is at 0 K, for perfectly ordered crystals, without zero-point energy, spin–orbit coupling, a Hubbard U or long-range dispersion forces. VASP gives the energies, forces and stresses, and our own optimiser moves the atoms and the cell, with the stress corrected for the finite cutoff."}, "caution": "Some of these results are doubtful; see the notes after them.", "values": {"volume_Å3_per_atom": 10.54, "density_g_per_cm3": 7.67, "formation_energy_eV_per_atom": -0.376, "band_gap_eV": 0.0, "magnetic_order": "antiferromagnetic", "net_spin_moment_μB_per_formula_unit": 0.0, "largest_atomic_spin_moment_μB": 2.38}, "structure": {"cell": {"a": 5.525}, "sites": [["Fe", "8c", 0.25, 0.25, 0.25], ["Mn", "4a", 0, 0, 0], ["Si", "4b", 0.5, 0.5, 0.5]], "relaxed_in": "PBEsol", "starting_structure": "a calculated one from the Materials Project", "before_relaxation": {"space_group": "Fm-3m", "cell": {"a": 5.547}, "sites": [["Fe", "8c", 0.25, 0.25, 0.25], ["Mn", "4a", 0, 0, 0], ["Si", "4b", 0.5, 0.5, 0.5]]}}, "notes_on_the_results": {"notes": ["Relaxed Fe₂MnSi: space group Fm-3m, 4 atoms in the primitive cell, 10.54 Å³ per atom, 7.67 g/cm³", "Neighbours: Fe has 4 Si at 2.39 Å, 4 Mn at 2.39 Å and 6 Fe at 2.76 Å. Mn has 8 Fe at 2.39 Å and 6 Si at 2.76 Å. Si has 8 Fe at 2.39 Å and 6 Mn at 2.76 Å. The shortest Mn–Mn distance is 3.91 Å and Si–Si 3.91 Å.", "Formation energy: −0.376 eV per atom, from hcp Fe (space group P6_3/mmc, antiferromagnetic in PBEsol, unlike the real metal; PBEsol puts this form 36 meV per atom lower than bcc Fe), α-Mn (space group I-43m, taken as ferrimagnetic, unlike the real metal) and Si (space group Fd-3m).", "Magnetism: antiferromagnetic, with no net moment. Spins are opposed in 1/4 of the Fe–Mn pairs at 2.39 Å and in half of the Fe–Fe pairs at 2.76 Å. The moments within atomic spheres, whose radii are about 0.4 of each atom's shortest bond and so grow with it, are Fe ±0.52, Mn ±2.38 μB.", "This is the lowest state found from 14 collinear starts. On the structure relaxed from parallel spins, rougher runs with fewer k-points give the states these energies in meV per Fe or Mn atom, by the share of Mn–Mn pairs that are opposed: this order (half at 3.90 Å and all at 5.52 Å), −4.0; parallel, 0; half at 3.90 Å and 2/3 at 5.52 Å, +13.1; 2/3 at 3.90 Å and none at 5.52 Å, +28. With each relaxed and with the full k-points, this state lies 7.3 meV per Fe or Mn atom below parallel spins. The list leaves out the state without moments, which lies at +269.", "This order shifts atoms by up to 0.02 Å, which is averaged out in the structure above.", "Band gap (PBEsol): none, so it is a metal. The density of states at the Fermi level, averaged over about 0.1 eV, is 0.81 per eV per atom."]}, "run_times": {"this_calculation": ["VASP, PBEsol single point, 16 runs: from 12 s (4 atoms, 8×8×8 k-mesh, light settings) to 3.8 min (8 atoms, 1,372 k-points, spin-polarised) on 16 vCPUs, summing to 15 min.", "VASP, PBEsol single point, 2 runs (16 atoms, spin-polarised): 4.9 min (128 k-points, light settings) and 9.7 min (280 k-points) on 32 vCPUs.", "The learned potential PET-OMat, finite-difference Hessian to precondition DFT's relaxation, 6 runs: from 6 s (4 atoms) to 8 s (8 atoms) on 4 vCPUs (Intel Xeon), summing to 44 s.", "VASP, PBEsol relaxation, 5 runs (spin-polarised): from 45 s (4 atoms, 432 k-points, 3 steps) to 5.2 min (8 atoms, 192 k-points, 6 steps) on 16 vCPUs, summing to 14 min.", "VASP, PBEsol relaxation (16 atoms, 120 k-points, spin-polarised, 7 steps): 20 min on 32 vCPUs (AMD EPYC).", "VASP, PBEsol single point with band energies (8 atoms, 1,372 k-points, bands at 154 k-points, spin-polarised): 6.1 min on 16 vCPUs (AMD EPYC).", "Together these used 28 vCPU-hours."]}}